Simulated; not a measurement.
{"formula": "K2Mo(BO3)2", "space_group": "P-1", "property": "band gap", "method": {"name": "HSE06, without phonons or spin–orbit coupling", "program": "dft", "known_error": "In our one test on a magnet of a 4d or 5d metal HSE06's gap was about 2 eV wider than the measured one, and in 44 magnetic insulators of 3d metals it missed by 0.7 eV on average."}, "notes": ["Whether the gap is direct is judged in the zone of the magnetic cell, which is twice as large as the crystal's primitive cell and folds its bands.", "An atomic sphere holds only a third to three quarters of a 4d or 5d ion's spin.", "The remaining notes are on the crystal's structure and ground state.", "The crystal's structure is within 0.1 Å of space group C2/m.", "The gap in r²SCAN+U may be too narrow, but a U on Mo or W can also open a gap in a crystal that is really a metal.", "r²SCAN+U can choose the wrong magnetic order, or give one to a crystal that really has none.", "With a U, an order of the d orbitals can distort a crystal far more than it really does."], "caution": "Some of these results are doubtful; see the notes after them.", "values": {"band_gap_eV": 1.73, "gap_type": "indirect", "least_direct_gap_eV": 1.88, "sizes_of_the_largest_moments_within_atomic_spheres_μB": {"Mo": 1.11}}, "structure": {"cell": {"a": 5.183, "b": 5.229, "c": 6.447, "alpha": 67.21, "beta": 66.63, "gamma": 60.54}, "sites": [["K", "2i", 0.2098, 0.205, 0.3734], ["Mo", "1a", 0, 0, 0], ["B", "2i", 0.3977, 0.4103, 0.7984], ["O", "2i", 0.2443, 0.2527, 0.8045], ["O", "2i", 0.2587, 0.717, 0.7701], ["O", "2i", 0.2963, 0.7445, 0.2022]], "relaxed_in": "r²SCAN+U (U = 2.7 eV on Mo)", "starting_structure": "a calculated one from the Alexandria database"}, "ground_state": {"method": "r²SCAN+U", "program": "dft", "energy_above_hull_meV_per_atom": 22, "band_gap_eV": 1.36, "magnetic_order": "antiferromagnetic"}, "notes_on_the_results": {"notes": ["HSE06 can hold up moments and open a false gap in a compound of a 4d or 5d metal that is really a metal, as many ruthenates and molybdates are.", "The remaining notes are on the crystal's structure and ground state.", "The crystal's relaxation began in space group C2/m with 11 atoms in the primitive cell, and didn't keep that symmetry."]}, "run_times": {"this_property": ["HSE06 single point with band energies, 2 runs (22 atoms, 36 k-points, bands at 6 k-points, spin-polarised): 59 to 63 s each on 16 vCPUs (Intel Xeon).", "PBEsol+U single point, 2 runs (22 atoms, 12 k-points, spin-polarised): 12 to 13 s each on 4 vCPUs (Intel Xeon).", "PBEsol+U search for the lowest filling of the orbitals (22 atoms, 12 k-points, spin-polarised, light settings): 80 s on 4 vCPUs (Intel Xeon).", "Together these used 40 vCPU-minutes."]}}